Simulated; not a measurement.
{"formula": "TaW", "space_group": "Cmme", "property": "relaxed structure and formation energy", "method": {"name": "r²SCAN", "program": "dft", "known_error": "On alloys and other crystals with few anions or none in our tests, it missed measured formation enthalpies by 0.05 eV per atom and volumes by 1.5% on average. Its competing phases and elements may have used any of our builds. Put on one zero, their energies agreed within 0.13 meV per atom in nine of ten, but about one magnetic run in fifty ended in another state."}, "notes": ["A learned potential took the relaxation's first steps, and DFT finished it. No distortion of lower symmetry was looked for, except any that an order of spins or orbitals brings, so the crystal may be unstable against one.", "The values with spin–orbit coupling rest on a further run, with no atom moved. All the others leave it out.", "The hull is built from a list of measured and predicted phases of these elements, in the same method. Most of those were relaxed by a learned potential and then loosely by DFT, which in a few left the potential's cell as it was.", "In our tests the cohesive energies of 22 transition metals missed by 0.4 eV per atom on average, and a compound carries its elements' errors in proportion.", "The states at the Fermi level are averaged over about 0.1 eV.", "The formation energy is relative to bcc Ta and bcc W."], "caution": "Some of these results are doubtful; see the notes after them.", "structure": {"cell": {"a": 3.219, "b": 4.616, "c": 9.067}, "sites": [["Ta", "4g", 0, 0.25, 0.1309], ["W", "4g", 0, 0.25, 0.6192]], "relaxed_in": "r²SCAN", "before_relaxation": {"source": "a calculated one from the Alexandria database", "space_group": "Cmme", "cell": {"a": 3.254, "b": 4.631, "c": 9.072}, "sites": [["Ta", "4g", 0, 0.25, 0.1306], ["W", "4g", 0, 0.25, 0.6194]]}}, "values": {"formation_energy_eV_per_atom": -0.044, "energy_above_hull_meV_per_atom": 63, "cohesive_energy_eV_per_atom": 8.01, "band_gap_eV": 0.0, "states_at_fermi_level_per_eV_per_atom": 0.68, "unenhanced_sommerfeld_coefficient_mJ_per_K2_per_mol_of_atoms": 1.61, "density_g_per_cm3": 17.98, "volume_Å3_per_atom": 16.84, "magnetic_order": "none", "formation_energy_with_spin_orbit_eV_per_atom": -0.04, "band_gap_with_spin_orbit_eV": 0.0, "states_at_fermi_level_with_spin_orbit_per_eV_per_atom": 0.72, "dimensions_of_bonding": 3, "is_polar": false, "nearest_neighbours_Å": {"W–W": 2.7, "Ta–W": 2.78}, "neighbours": {"Ta": "4 W (2 at 2.78 and 2 at 3.23 Å) and 10 Ta (6 at 2.81 to 2.87 and 4 at 3.22 to 3.31 Å)", "W": "10 W (6 at 2.70 to 2.81 and 4 at 3.16 to 3.22 Å) and 4 Ta (2 at 2.78 and 2 at 3.23 Å)"}, "lowest_mixture_of_other_formulas": [{"formula": "Ta4W5", "space_group": "P-3m1", "share_of_atoms": 0.75, "formation_energy_eV_per_atom": -0.113, "structure_is_by_analogy": true}, {"formula": "Ta2W", "space_group": "I4/mmm", "share_of_atoms": 0.25, "formation_energy_eV_per_atom": -0.079, "structure_is_from": "Alexandria"}], "energy_above_that_mixture_meV_per_atom": 60}, "notes_on_the_results": {"notes": ["The crystal lies 63 meV per atom above another structure of this formula, one from OQMD in space group Imma. That structure has a formation energy of −0.107 eV per atom and 16.8 Å³ per atom, and is listed with 4 atoms in its primitive cell. On its own mesh of k-points, that structure's gap is zero in r²SCAN.", "No lower state came from starting with parallel or opposed spins."]}, "run_times": {"relaxation_and_ground_state": ["The learned potential PET-MAD, first guess at the structure, which DFT may not use (4 atoms): 10 s on 4 vCPUs (AMD EPYC).", "r²SCAN single point, 12 runs: from 7 s (4 atoms, 128 k-points, spin-polarised) to 20 s (8 atoms, 294 k-points, spin-polarised, light settings) on 4 vCPUs (AMD EPYC), summing to 2.3 min.", "r²SCAN single point (8 atoms, 288 k-points, spin-polarised, light settings): 9 s on 16 vCPUs (AMD EPYC).", "r²SCAN relaxation (4 atoms, 512 k-points, 7 steps): 15 s on 4 vCPUs (AMD EPYC).", "r²SCAN relaxation (4 atoms, 3,456 k-points, 6 steps): 20 s on 16 vCPUs (AMD EPYC).", "r²SCAN single point with band energies (4 atoms, 648 k-points, bands at 511 k-points): 11 s on 4 vCPUs (AMD EPYC).", "r²SCAN single point with density of states (4 atoms, 2,800 k-points): 9 s on 16 vCPUs (AMD EPYC).", "r²SCAN+SOC single point with density of states (4 atoms, 2,800 k-points): 25 s on 16 vCPUs (AMD EPYC).", "Together these used 28 vCPU-minutes."]}}